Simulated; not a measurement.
{"formula": "InGa3O6", "space_group": "Cm", "property": "point defect", "of": {"defect": "interstitial H"}, "method": {"name": "r²SCAN supercell at one k-point, searched from several starting structures in PBEsol, corrected for its size, and set against HSE06's band edges", "program": "VASP 6.6.1, with our DFT code for the band edges and the permittivity, and pydefect 0.10.1 for the correction", "known_error": "Hydrogen's levels were 0.07 eV from measured ones on average in eight semiconductors, though in wide gaps it came out deep where a shallow state is also seen; formation energies were 0.5 eV off for Schottky and Frenkel pairs, nearly all in halides, and a like calculation of neutral oxygen vacancies was 0.8 eV off."}, "notes": ["Charges from +1 to −1 were calculated, in a supercell of 90 atoms whose images lie 9.5 Å apart. There, at one mean-value k-point, away from Γ, VASP relaxed eleven defect structures with PBEsol, and then, with r²SCAN, the best at each charge that the defect held. A relaxation stops, often at its first step in the second functional, once it is predicted to gain under 4 meV more in the first or 8 meV in the second, and that gain is counted. One that runs out of steps may have up to 50 meV left. The size correction (after Kumagai and Oba) uses a static permittivity of 10.1 to 19.0 by axis.", "Only its likeliest places were calculated, so a lower one may have been missed. Only the nearest neighbours are listed, so longer bonds may be left out. HSE06 often makes so wide a gap too narrow, by a few tenths of an eV or, in the widest, by over 2 eV, so levels may lie further from one edge or both than is given, and one just inside the true gap may be missed. The edges' error also passes into the formation energies of charged states, and of those with a shallow or localised carrier.", "The remaining notes are on the crystal's structure and ground state.", "The gap of an oxide of Zn, Cd, In or tetravalent Sn in r²SCAN is often half the real one."], "caution": "Some of these results are doubtful; see the notes after them.", "values": {"host_band_gap_eV": 3.35, "stable_charges": [1, 0], "transition_levels": [{"charges": "+1/0", "above_valence_band_eV": 3.33, "below_conduction_band_eV": 0.02, "kind": "shallow donor"}], "formation_energy_with_fermi_level_at_valence_band_top_eV": {"+1": -2.15, "0": 1.18}, "formation_energy_with_fermi_level_in_mid_gap_eV": -0.47, "growth_for_these_energies": {"favours_the_defect": "most", "chemical_potentials_from_elements_at_0_K_eV": {"H": -0.71}, "in_equilibrium_with": ["H₂ gas at 1000 K and 1 bar"]}}, "structure": {"cell": {"a": 11.506, "b": 3.174, "c": 6.763, "beta": 109.02}, "sites": [["In", "2a", 0, 0, 0], ["Ga", "2a", 0.2506, 0, 0.656], ["Ga", "2a", 0.4943, 0, 0.5226], ["Ga", "2a", 0.7876, 0, 0.2452], ["O", "2a", 0.3602, 0, 0.9164], ["O", "2a", 0.3065, 0, 0.4133], ["O", "2a", 0.6669, 0, 0.5822], ["O", "2a", 0.6329, 0, 0.074], ["O", "2a", 0.9572, 0, 0.291], ["O", "2a", 0.9924, 0, 0.6826]], "relaxed_in": "r²SCAN", "starting_structure": "a calculated one from the Alexandria database"}, "ground_state": {"method": "r²SCAN", "program": "our DFT code", "energy_above_hull_meV_per_atom": 96, "magnetic_order": "none"}, "notes_on_the_results": {"notes": ["The perfect crystal gains by a distortion that a defect or a carrier set off in another calculation, so it is probably unstable at 0 K, and these numbers are for the undistorted form.", "Aligned by the mean electrostatic potential, HSE06's valence-band top lies 0.72 eV below r²SCAN's, and its conduction-band bottom 0.29 eV above r²SCAN's, whose gap is 2.33 eV with the supercell's settings. Unless it is said below, a deep level stays put while those edges move, so its depth changes by that edge's shift.", "The level (+1/0) is shallow: no deeper state of its electron was found by a search that began in PBEsol, and a hydrogen-like model with a calculated band mass of 0.25 free-electron masses binds it by roughly 0.019 eV.", "At a charge of +1, it has 1 O at 1.01 Å.", "With the Fermi level at the valence-band top, the formation energy is 5.44 eV at a charge of −1. By these runs that charge is never stable, and in a larger cell the defect may not keep it.", "H₂ is taken as no richer than at 1000 K and 1 bar, and all else is at 0 K. Steam and hydrogen's other gaseous compounds are counted only as solids at 0 K, so in a crystal that hydrogen reduces easily the true formation energy is higher. With the Fermi level less than 2.15 eV above the valence-band top its energy is below zero, so it would form until it had pushed the Fermi level back.", "The remaining notes are on the crystal's structure and ground state.", "The crystal's relaxation moved far from the starting structure."]}, "run_times": {"this_property": ["Our DFT code, r²SCAN single point (10 atoms, 96 k-points): 8 s on 4 vCPUs (AMD EPYC).", "Our DFT code, HSE06 single point with band energies (10 atoms, 96 k-points, bands at 3 k-points): 15 min on 16 vCPUs (AMD EPYC).", "Our DFT code, r²SCAN single point with band energies (10 atoms, 225 k-points, bands at 4 k-points): 11 s on 4 vCPUs (AMD EPYC).", "Our DFT code, r²SCAN DFPT Γ-point phonons, permittivity and Born charges with their ground state (10 atoms, 135 k-points, further k-points of its own for the field's response): 41 s on 16 vCPUs (AMD EPYC).", "pydefect, finite-size charge corrections, 11 runs: 2 to 3 s each on 4 vCPUs (Intel Xeon), summing to 25 s.", "Its runs, timed or not, include those on the perfect crystal, and any on an element, but not those behind its hull of competing phases."]}}